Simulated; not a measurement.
{"formula": "Ag7Au5", "space_group": "C2/m", "property": "electric field gradients and quadrupole couplings", "method": {"name": "r²SCAN", "program": "dft", "known_error": "These runs use's own PAW data, which differ from the ground state's."}, "notes": ["The gradients are for atoms at rest. Vzz is the tensor's principal value of largest size. A coupling is the size of eQVzz/h, for the isotope's tabulated quadrupole moment Q (Stone, IAEA, INDC(NDS)-0833, 2021). A site's number counts its element's sites in the structure's order.", "Spin–orbit coupling is left out, which can move the gradients at and beside Au. In our tests it moved some heavy elements' by next to nothing, and Bi's in Bi₂Se₃ by over half."], "caution": "Some of these results are doubtful; see the notes after them.", "structure": {"cell": {"a": 8.96, "b": 4.846, "c": 10.143, "beta": 107.13}, "sites": [["Ag", "2a", 0, 0, 0], ["Ag", "4i", 0.0837, 0, 0.7503], ["Ag", "4i", 0.1659, 0, 0.4989], ["Ag", "4i", 0.4149, 0, 0.7504], ["Au", "2d", 0, 0.5, 0.5], ["Au", "4i", 0.2513, 0, 0.2533], ["Au", "4i", 0.3338, 0, 0.0028]], "relaxed_in": "r²SCAN", "starting_structure": "a calculated one from the Alexandria database"}, "values": {"sites": {"Ag1": {"Vzz_1e21_V_per_m2": 2.9, "asymmetry": 0.33}, "Ag2": {"Vzz_1e21_V_per_m2": -1.31, "asymmetry": 0.98}, "Ag3": {"Vzz_1e21_V_per_m2": -1.49, "asymmetry": 0.94}, "Ag4": {"Vzz_1e21_V_per_m2": -0.99, "asymmetry": 0.41}, "Au1": {"Vzz_1e21_V_per_m2": -6.58, "asymmetry": 0.12, "Vzz_axis": "towards a neighbouring Au", "isotope": "197Au", "quadrupole_coupling_size_MHz": 87.1, "highest_NQR_line_MHz": 43.6}, "Au2": {"Vzz_1e21_V_per_m2": 4.26, "asymmetry": 0.75, "Vzz_axis": "along b", "isotope": "197Au", "quadrupole_coupling_size_MHz": 56.3, "highest_NQR_line_MHz": 30.6}, "Au3": {"Vzz_1e21_V_per_m2": 4.11, "asymmetry": 0.56, "Vzz_axis": "at 19° to its shortest bond (to Ag)", "isotope": "197Au", "quadrupole_coupling_size_MHz": 54.3, "highest_NQR_line_MHz": 28.5}}}, "ground_state": {"method": "r²SCAN", "program": "dft", "energy_above_hull_meV_per_atom": 35, "magnetic_order": "none"}, "notes_on_the_results": {"notes": ["At Au1, a coarser mesh of k-points changes the gradient by 5%.", "At Au3, a coarser mesh of k-points changes the gradient by 6%.", "By Löwdin's projections in the DFT code, Au1's d orbitals hold 9.80 electrons, and dxy + dx²−y² − (dxz + dyz)/2 − dz² is +0.02, with z along the axis of Vzz; Au2's d orbitals hold 9.80 electrons, and dxy + dx²−y² − (dxz + dyz)/2 − dz² is −0.01, with z along the axis of Vzz; Au3's d orbitals hold 9.80 electrons, and dxy + dx²−y² − (dxz + dyz)/2 − dz² is −0.01, with z along the axis of Vzz. These counts move charge from anions to cations, so they compare only between sites with like neighbours, and to about 0.03 electron. A positive imbalance makes Vzz more positive, but uneven p orbitals, which aren't counted, often outweigh it.", "The gradient at Au1, Au2 and Au3 is less sure than the known error says. Those of linear gold(I) were 11 to 38% too small, and those of square-planar gold(III) up to 1.9 mm/s off, most of all where the measured one is near zero.", "At Ag1, Ag2, Ag3 and Ag4, a coarser mesh of k-points may change the gradient by up to a quarter, or by 0.04 × 10²¹ V/m² where it is small.", "Where the asymmetry is near 1, Vzz's sign and axis say little.", "The remaining notes are on the crystal's structure and ground state.", "Another structure of this formula, one from Alexandria in space group Pmm2, lies 11 meV per atom below the crystal."]}, "run_times": {"this_property": ["r²SCAN single point with electric field gradients (12 atoms, 980 k-points): 56 s on 16 vCPUs (Intel Xeon).", "r²SCAN single point with electric field gradients on a coarser k-mesh as a check (12 atoms, 500 k-points): 62 s on 4 vCPUs (Intel Xeon).", "r²SCAN single point (12 atoms, 500 k-points): 37 s on 16 vCPUs (Intel Xeon).", "Together these used 29 vCPU-minutes."]}}